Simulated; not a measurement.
{"formula": "FeCu2Al3", "space_group": "P4/mmm", "property": "altermagnetism and spin splitting", "method": {"name": "r²SCAN", "program": "dft", "known_error": "Its classing of a given order agreed with a second analysis for all 137 antiferromagnets in our tests, so it is as sure as the calculated order and structure."}, "notes": ["In the calculated order, spins are opposed in all of the Fe–Fe pairs at 2.92 Å and in none at 4.12 Å. The real crystal's pattern can be another.", "The remaining notes are on the crystal's structure and ground state.", "r²SCAN puts the magnetic metals Cr, Fe and Co too low in energy beside many of their compounds, so one that has been made can seem unstable, most of all where that element is among its competing phases."], "caution": "The crystal's structure or ground state is in some doubt; see the notes after the results.", "values": {"is_altermagnet": false, "largest_spin_moment_within_a_sphere_μB": 0.89}, "structure": {"cell": {"a": 2.916, "c": 8.788}, "sites": [["Fe", "1a", 0, 0, 0], ["Cu", "2g", 0, 0, 0.3265], ["Al", "1d", 0.5, 0.5, 0.5], ["Al", "2h", 0.5, 0.5, 0.151]], "relaxed_in": "r²SCAN", "starting_structure": "a guess, made by putting other elements into another crystal's structure, and relaxing or resizing it with learned potentials"}, "ground_state": {"method": "r²SCAN", "program": "dft", "energy_above_hull_meV_per_atom": 5, "magnetic_order": "antiferromagnetic"}, "notes_on_the_results": {"notes": ["It isn't an altermagnet, since a translation takes one spin's atoms to the other's, which makes the two spins' bands the same at every k-point. None of the orders that were searched is one.", "The remaining notes are on the crystal's structure and ground state.", "DFT often gives a metal weak moments that the real one lacks, so this one's may not be real."]}}